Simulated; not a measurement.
{"formula": "Zn2Te3O8", "space_group": "C2/c", "property": "Seebeck coefficient against doping and temperature", "of": {"carriers": "holes"}, "method": {"name": "Boltzmann equation at a constant relaxation time, on r²SCAN's bands with spin–orbit coupling", "program": "The DFT code and BoltzTraP2 26.3.1", "known_error": "In our only tests with gaps over 1 eV in r²SCAN, on three oxides and TiCoSb, whose gaps reach 2.2 eV, it fell short of all 14 measured coefficients, typically by a third. Our checks add no k-points between the lines that a note describes, so a value can occasionally be off by several times what they show, above all where many bands cross near an edge, as in a supercell."}, "notes": ["Each mass is that of one parabolic band with as many holes and the same conductivity or Seebeck coefficient.", "The values without an axis are for grains of all orientations side by side. In so low a symmetry the axes are the conductivity's principal ones, which are found anew at each doping and temperature.", "While one sign of carrier conducts, the coefficient depends on how the relaxation time changes with energy, and not on its length. The second set of values has scattering in proportion to the density of states, which in doped crystals missed measurements by more, nearly always falling short, and sometimes had the wrong sign.", "Doping only moves the Fermi level in the static crystal's bands, which is crude at 10²¹ per cm³. Phonon drag and polarons are left out, and whether the crystal can be so doped or so heated isn't calculated.", "The remaining notes are on the crystal's structure and ground state.", "The gap in r²SCAN is typically 20 to 30% too narrow, by our tests."], "caution": "Some of these results are doubtful; see the notes after them.", "structure": {"cell": {"a": 12.696, "b": 5.192, "c": 11.833, "beta": 99.71}, "sites": [["Zn", "8f", 0.2275, 0.2197, 0.3427], ["Te", "4e", 0, 0.8664, 0.25], ["Te", "8f", 0.1368, 0.2035, 0.0534], ["O", "8f", 0.0815, 0.0908, 0.3545], ["O", "8f", 0.1133, 0.1037, 0.6411], ["O", "8f", 0.1971, 0.388, 0.1863], ["O", "8f", 0.2355, 0.5179, 0.4624]], "relaxed_in": "r²SCAN", "starting_structure": "a measured one from the Crystallography Open Database"}, "values": {"net_doping_per_cm3": [1e+18, 1e+19, 1e+20, 1e+21], "seebeck_coefficient_microvolt_per_K": {"300 K": [769, 570, 372, 173], "600 K": [814, 615, 417, 217], "900 K": [841, 642, 444, 244]}, "seebeck_coefficient_with_scattering_by_density_of_states_microvolt_per_K": {"300 K": [773, 575, 377, 183], "600 K": [818, 619, 420, 220], "900 K": [840, 641, 442, 242]}, "seebeck_coefficient_by_axis_microvolt_per_K": {"best conducting": {"300 K": [754, 556, 357, 160], "600 K": [806, 607, 409, 210], "900 K": [838, 640, 441, 243]}, "second": {"300 K": [788, 589, 391, 190], "600 K": [818, 619, 421, 218], "900 K": [834, 636, 437, 236]}, "third": {"300 K": [774, 576, 377, 177], "600 K": [825, 626, 428, 229], "900 K": [858, 659, 461, 262]}}, "conductivity_over_relaxation_time_1e18_per_ohm_m_s": {"300 K": [0.0051, 0.051, 0.51, 4.8], "600 K": [0.0041, 0.041, 0.41, 3.9], "900 K": [0.0034, 0.034, 0.34, 3.3]}, "conductivity_over_relaxation_time_by_axis_1e18_per_ohm_m_s": {"best conducting": {"300 K": [0.0075, 0.075, 0.74, 6.6], "600 K": [0.0055, 0.055, 0.54, 5.1], "900 K": [0.0045, 0.045, 0.44, 4.2]}, "second": {"300 K": [0.0051, 0.051, 0.51, 5.1], "600 K": [0.0045, 0.045, 0.45, 4.4], "900 K": [0.0038, 0.038, 0.38, 3.6]}, "third": {"300 K": [0.0027, 0.027, 0.27, 2.6], "600 K": [0.0023, 0.023, 0.23, 2.3], "900 K": [0.0021, 0.021, 0.21, 2.0]}}, "fermi_level_below_the_valence_band_top_eV": {"300 K": [-0.18, -0.12, -0.06, 0.01], "600 K": [-0.4, -0.28, -0.16, -0.04], "900 K": [-0.64, -0.46, -0.28, -0.09]}, "conductivity_mass_in_electron_masses": {"300 K": [5.5, 5.5, 5.6, 5.9], "600 K": [6.9, 6.9, 6.9, 7.2], "900 K": [8.2, 8.2, 8.2, 8.6]}, "seebeck_mass_in_electron_masses": {"300 K": [8.4, 8.4, 8.4, 7.6], "600 K": [6.0, 6.0, 5.9, 5.5], "900 K": [4.9, 4.9, 4.9, 4.7]}, "highest_power_factor_over_relaxation_time_1e10_W_per_m_K2_s": {"300 K": 14, "600 K": 18, "900 K": 20}, "doping_at_that_power_factor_per_cm3": {"300 K": 9e+20, "600 K": 1e+21, "900 K": 1e+21}, "seebeck_coefficient_at_that_power_factor_microvolt_per_K": {"300 K": 183, "600 K": 217, "900 K": 244}, "gap_of_these_bands_eV": 3.86}, "ground_state": {"method": "r²SCAN", "program": "dft", "energy_above_hull_meV_per_atom": 0, "magnetic_order": "none"}, "notes_on_the_results": {"notes": ["The holes are so heavy that they may hop rather than move in bands, which the calculation assumes.", "The bands have a gap of 3.86 eV, against a gap of 3.89 eV without spin–orbit coupling.", "Within 0.3 eV of their top, the valence bands have maxima at a point near k = (0.79, 0.31, −0.17) (2 valleys), at the zone-boundary point k = (0.5, 0.5, −0.5) (2 valleys, 0.02 eV lower), at a point near k = (0.24, 0.45, 0.11) (2 valleys, 0.15 eV lower), at a point near k = (1, 0.29, −0.5) (2 valleys, 0.25 eV lower) and further off at other points. Here k is in the reciprocal axes of the conventional cell. Valleys with a barrier of under 15 meV between them count as one. Where two bands cross, the interpolation can make the crossing look like a valley.", "The sums count the calculated bands' states within 1.2 eV of the band edges, with BoltzTraP2's limit on the Fermi function's argument (fd._FD_XMAX) set to 60. For the second set, our script finds the mean squared velocity at each energy in bins of 0.005 meV, on up to eight randomly shifted k-meshes.", "BoltzTraP2 interpolated the bands from 2,176 k-points that symmetry leaves distinct, and misses further points near the edges by about 1 meV. The crystal's lattice planes lie up to 11.7 Å apart, so each k-point near a band edge was put on a line of 16 across the zone, at right angles to those planes. As a check, the sums were repeated with lines of half as many, and with a Fourier series that is smoother from one line to the next, each time with other random shifts. That changes the given tables of Seebeck coefficients and conductivities by 4% or less, with a coefficient's size taken as at least 86 μV/K and at most 500.", "The highest power factor is sought among the dopings of 10¹⁷ to 10²¹ per cm³ that give the coefficient the carriers' own sign, and leave the Fermi level within 0.5 eV of the gap. At 600 and 900 K it is still rising at one of those limits."]}, "run_times": {"this_property": ["r²SCAN+SOC single point with band energies, 3 runs (26 atoms, 24 k-points): from 32 s (bands at 32 k-points) to 1.8 min (bands at 154 k-points) on 16 vCPUs (AMD EPYC), summing to 3.4 min.", "r²SCAN+SOC single point with band energies, 12 runs (26 atoms, 24 k-points): from 1.8 min to 26 min (both of those: bands at 163 k-points) on 16 vCPUs (Intel Xeon), summing to 54 min.", "BoltzTraP2, band interpolation and Boltzmann transport, 3 runs (26 atoms, 21 bands): from 30 s (1,096 irreducible k-points) to 48 s (2,176 irreducible k-points) on 4 vCPUs (AMD EPYC), summing to 2.1 min.", "BoltzTraP2, band interpolation and search for valleys (26 atoms, 21 bands, 224 irreducible k-points): 3 s on 4 vCPUs (AMD EPYC).", "Together these used 15 vCPU-hours."]}}